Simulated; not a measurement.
{"property": "binding energies and charge levels of a defect pair", "host": "zircon, ZrSiO₄", "formula": "ZrSiO4", "space_group": "I4_1/amd", "defect": "P on a site of Si next to a vacancy of O", "symbol": "P_Si–v_O", "method": "The defects' values and the gaps are calculated by DFT, and not measured. The main ones are the hybrid HSE06's, with PBE0's and r²SCAN's beside them where those were obtained. The program is the DFT code, a plane-wave PAW code, at 420 eV, with one mean-value k-point in each supercell. In every functional the cell is held at r²SCAN's lattice, and the host's sites and the distances between them are r²SCAN's. At each charge r²SCAN relaxed many starts in the small cell (sites, bonds made or broken, spins and random moves), and the best of those in the main cell. HSE06 then relaxed the best few at the charges that might be stable, with further starts where a carrier might settle on one atom. PBE0, whose gap is wider, relaxed HSE06's lowest states again. Charged cells have Kumagai and Oba's correction (Phys. Rev. B 89, 195205), by our own code, with the static permittivity. Band edges are the perfect crystal's in the same functional, a hybrid's from a coarse mesh plus r²SCAN's change to a fine one, and they aren't shifted to the measured gap. As a check of the size, r²SCAN's lowest structures were relaxed again in the large cell. There is no spin–orbit coupling, dispersion term or vibrational energy. Each run's spin is collinear and fixed. Open shells with no net spin were tried only on dangling bonds in a covalent crystal, or where some moments had turned over by themselves. Holes on separate anions were mostly tried only with parallel spins, so their net spin is undecided.", "known_error": "Against 60 measured levels of pairs, most of them in Si and none a deep one in an oxide, this method's HSE06 missed by 0.09 eV on average and by at most 0.42, so close levels or spins may be in the wrong order, and 14 of the 60 came out metastable or at or beyond a band's edge. Against 18 measured binding energies HSE06 missed by 0.21 eV on average and by at most 0.74, nearly always binding too strongly. Other functionals' values weren't checked against measurements. Levels in wide-gap oxides and nitrides are probably less sure, since they move with the share of exact exchange. The large cell moved about 95% of r²SCAN's levels and bindings by 0.09 eV or less, though it tends to move a layered host's further. Searching 61 defects again, with three times the random moves, found a lower state in HSE06 for 5 of them, by 0.2 to 0.5 eV, and at 7 of 183 stable charges.", "definitions": "The two parts are nearest neighbours of their kinds of site, and an interstitial lies beside its partner or on an atom beside it. A binding energy is the separate parts' energy less the pair's, so it's positive where they attract. At a fixed charge the parts share it in the cheapest way that their counted states allow, which may leave a hole (h⁺) or an electron (e⁻) to the crystal. At a given Fermi level each has its own stable charge, and electrons come and go at that level. A neutral defect is the lowest of its neutral state and its charged ones with their carriers given to the crystal, at the band's edge or self-trapped. Each charge has the lowest sites, shape and spin that were found for it, so a level may join states on unlike sites. Levels are thermodynamic. Stable charges, structures and unlabelled values are HSE06's. A level at or just beyond an edge is of a localised state, and may lie inside the real gap, above all where HSE06's is too narrow. Another functional's values are for the same charges, from its own valence band, and may lie outside its own gap. They're left out where no such state was obtained in it, or its lowest isn't counted. A state isn't counted if a carrier has over 30% of its weight spread on the far half of the atoms, so shallow, hydrogen-like levels are missing, and such a donor or acceptor shows as charged across the gap. Nor is one in which the host breaks down at an extreme charge, by joining its anions with more holes than the parts bring or by further atoms leaving their sites, though most that have a milder charge's shape do count, as do most pairs with v_O at +2. Such states weren't searched in full. A state's energy is its cell's less the perfect cell's, with its electrons exchanged at the valence band's top and no reservoir for its atoms. Its nearest atoms are in Å from its middle. An atom's moment is the spin in its share of the cell, which can be a neighbour's dangling bond's. A small v is a vacancy.", "notes_with_values_in_HSE06_unless_they_name_another_method": ["Some of these results are doubtful; see the notes after them."], "band_gap_eV": {"HSE06": 6.45, "PBE0": 7.23, "r2SCAN": 5.24}, "binding_energies": {"at_fixed_charge": [{"reaction": "P_Si(+1) + v_O(+2) → P_Si–v_O(+3)", "binding_eV": {"HSE06": -0.81, "PBE0": -0.82, "r2SCAN": -0.85, "r2SCAN_in_the_large_cell": -0.84}}, {"reaction": "P_Si(+1) + v_O(0) → P_Si–v_O(+1)", "binding_eV": {"HSE06": 1.03, "PBE0": 1.04, "r2SCAN": 1.07, "r2SCAN_in_the_large_cell": 1.07}}, {"reaction": "P_Si(+1) + v_O(-1) → P_Si–v_O(0)", "binding_eV": {"HSE06": 1.51, "PBE0": 1.51, "r2SCAN": 1.57, "r2SCAN_in_the_large_cell": 1.58}}, {"reaction": "P_Si(-1) + v_O(0) → P_Si–v_O(-1)", "binding_eV": {"HSE06": 1.21, "PBE0": 1.21, "r2SCAN": 1.31, "r2SCAN_in_the_large_cell": 1.3}}, {"reaction": "P_Si(-1) + v_O(-2) → P_Si–v_O(-3)", "binding_eV": {"HSE06": 1.74, "PBE0": 1.75, "r2SCAN": 1.9, "r2SCAN_in_the_large_cell": 1.93}}], "by_fermi_level_in_HSE06": [{"fermi_level": "the valence band's top", "reaction": "P_Si(+1) + v_O(+2) → P_Si–v_O(+3)", "binding_eV": {"HSE06": -0.81}}, {"fermi_level": "mid-gap", "reaction": "P_Si(+1) + v_O(+2) + 2 e⁻ → P_Si–v_O(+1)", "binding_eV": {"HSE06": 0.74}}, {"fermi_level": "the host's own trapped electron's", "reaction": "P_Si(-3) + v_O(-2) → P_Si–v_O(-3) + 2 e⁻", "binding_eV": {"HSE06": 1.45}}], "between_neutral_defects_in_HSE06": {"binding_eV": {"HSE06": 1.59}, "with_their_carriers_in_the_crystal": []}}, "stable_charges_in_HSE06": [3, 1, 0, -1, -3], "charge_transition_levels": [{"transition": "(+3/+1)", "above_valence_band_eV": {"HSE06": 2.45, "PBE0": 2.83, "r2SCAN": 1.5, "r2SCAN_in_the_large_cell": 1.5}, "below_conduction_band_in_HSE06_eV": 4.0}, {"transition": "(+1/0)", "above_valence_band_eV": {"HSE06": 5.4, "PBE0": 5.81, "r2SCAN": 4.55, "r2SCAN_in_the_large_cell": 4.54}, "below_conduction_band_in_HSE06_eV": 1.05}, {"transition": "(0/-1)", "above_valence_band_eV": {"HSE06": 5.63, "PBE0": 6.03, "r2SCAN": 4.8, "r2SCAN_in_the_large_cell": 4.81}, "below_conduction_band_in_HSE06_eV": 0.82}, {"transition": "(-1/-3)", "above_valence_band_eV": {"HSE06": 5.65, "PBE0": 6.05, "r2SCAN": 4.77, "r2SCAN_in_the_large_cell": 4.75}, "below_conduction_band_in_HSE06_eV": 0.8}], "levels_of_metastable_charges_between": [{"transition": "(+3/+2)", "above_valence_band_eV": {"HSE06": 3.14, "r2SCAN": 2.03}, "below_conduction_band_in_HSE06_eV": 3.32}, {"transition": "(+2/+1)", "above_valence_band_eV": {"HSE06": 1.76, "r2SCAN": 0.96}, "below_conduction_band_in_HSE06_eV": 4.69}, {"transition": "(-1/-2)", "above_valence_band_eV": {"HSE06": 5.65, "PBE0": 6.07, "r2SCAN": 4.76, "r2SCAN_in_the_large_cell": 4.74}, "below_conduction_band_in_HSE06_eV": 0.8}, {"transition": "(-2/-3)", "above_valence_band_eV": {"HSE06": 5.65, "PBE0": 6.04, "r2SCAN": 4.78, "r2SCAN_in_the_large_cell": 4.77}, "below_conduction_band_in_HSE06_eV": 0.8}], "parts_alone": {"P_Si": {"stable_charges_in_HSE06": [1, -1, -3], "charge_transition_levels": [{"transition": "(+1/-1)", "above_valence_band_eV": {"HSE06": 5.6, "PBE0": 6.0, "r2SCAN": 4.79, "r2SCAN_in_the_large_cell": 4.79}, "below_conduction_band_in_HSE06_eV": 0.85}, {"transition": "(-1/-3)", "above_valence_band_eV": {"HSE06": 6.22, "PBE0": 6.62, "r2SCAN": 5.37, "r2SCAN_in_the_large_cell": 5.39}, "below_conduction_band_in_HSE06_eV": 0.23}], "levels_of_metastable_charges_between": [{"transition": "(+1/0)", "above_valence_band_eV": {"HSE06": 5.96, "PBE0": 6.35, "r2SCAN": 5.07, "r2SCAN_in_the_large_cell": 5.07}, "below_conduction_band_in_HSE06_eV": 0.5}, {"transition": "(0/-1)", "above_valence_band_eV": {"HSE06": 5.25, "PBE0": 5.65, "r2SCAN": 4.52, "r2SCAN_in_the_large_cell": 4.51}, "below_conduction_band_in_HSE06_eV": 1.2}, {"transition": "(-2/-3)", "above_valence_band_eV": {"HSE06": 5.42, "r2SCAN": 4.68}, "below_conduction_band_in_HSE06_eV": 1.04}]}, "v_O": {"stable_charges_in_HSE06": [2, 0, -1, -2], "charge_transition_levels": [{"transition": "(+2/0)", "above_valence_band_eV": {"HSE06": 3.37, "PBE0": 3.76, "r2SCAN": 2.46, "r2SCAN_in_the_large_cell": 2.46}, "below_conduction_band_in_HSE06_eV": 3.08}, {"transition": "(0/-1)", "above_valence_band_eV": {"HSE06": 5.88, "PBE0": 6.28, "r2SCAN": 5.04, "r2SCAN_in_the_large_cell": 5.05}, "below_conduction_band_in_HSE06_eV": 0.57}, {"transition": "(-1/-2)", "above_valence_band_eV": {"HSE06": 5.96, "PBE0": 6.36, "r2SCAN": 5.09, "r2SCAN_in_the_large_cell": 5.09}, "below_conduction_band_in_HSE06_eV": 0.49}], "levels_of_metastable_charges_between": [{"transition": "(+2/+1)", "above_valence_band_eV": {"HSE06": 3.71, "PBE0": 4.09, "r2SCAN": 2.68, "r2SCAN_in_the_large_cell": 2.69}, "below_conduction_band_in_HSE06_eV": 2.74}, {"transition": "(+1/0)", "above_valence_band_eV": {"HSE06": 3.03, "PBE0": 3.42, "r2SCAN": 2.23, "r2SCAN_in_the_large_cell": 2.23}, "below_conduction_band_in_HSE06_eV": 3.42}]}}, "states": [{"method": "HSE06", "charge": 3, "stable_for_fermi_levels_eV": [0.0, 2.45], "net_spin_μB": 0, "structure": "One P lies 0.91 Å from a 4-fold site of Si, with 4 O at 1.50 to 1.63 Å. A 3-fold site of O is empty, 2.53 Å from the P. Of the host's other atoms, these have drawn apart: O–Zr from 2.28 to 3.29 Å.", "energy_eV": {"HSE06": 442.94}, "of_which_Kumagai_Oba_correction_eV": 0.968, "nearest_atoms": ["P 0.00 0.96 0.82", "O 0.00 1.51 -0.58", "O 1.19 0.13 1.24", "O -1.20 0.14 1.25", "O 0.00 2.06 2.03", "Zr 0.00 -3.27 -1.23", "O -0.01 -1.83 -3.02", "Zr 0.00 0.32 -2.90", "O 1.98 0.22 -2.25", "O -1.98 0.23 -2.25", "Zr -0.01 0.05 3.40", "O -1.19 -3.02 0.64", "O 1.20 -3.03 0.64", "Si 0.00 3.70 1.61"]}, {"method": "HSE06", "charge": 2, "stable_for_fermi_levels_eV": null, "net_spin_μB": 1, "structure": "One P lies on a 4-fold site of Si, with 3 O at 1.52 to 1.53 Å. A 3-fold site of O is empty, 1.68 Å from the P. Its largest moments, in μB, are 0.55 on P, 0.12 on O, 0.10 on O and 0.10 on O.", "energy_eV": {"HSE06": 446.077}, "of_which_Kumagai_Oba_correction_eV": 0.427}, {"method": "HSE06", "charge": 1, "stable_for_fermi_levels_eV": [2.45, 5.4], "net_spin_μB": 0, "structure": "One P lies on a 4-fold site of Si, with 3 O at 1.59 to 1.60 Å. A 3-fold site of O is empty, 1.45 Å from the P.", "energy_eV": {"HSE06": 447.835}, "of_which_Kumagai_Oba_correction_eV": 0.084, "nearest_atoms": ["P 0.00 0.52 0.50", "O 0.00 1.79 -0.46", "O 1.17 0.70 1.57", "O -1.17 0.70 1.58", "Zr 0.00 -2.72 -0.90", "Zr 0.00 0.75 -2.49", "O 0.00 -1.38 -2.73", "O 2.06 0.67 -1.99", "O -2.06 0.67 -1.99", "O 1.20 -2.60 0.97", "O -1.20 -2.60 0.97"]}, {"method": "HSE06", "charge": 0, "stable_for_fermi_levels_eV": [5.4, 5.63], "net_spin_μB": 1, "structure": "One P lies on a 4-fold site of Si, with 3 O at 1.60 to 1.62 Å. A 3-fold site of O is empty, 1.48 Å from the P. Its largest moments, in μB, are 0.48 on Zr, 0.15 on Zr and 0.10 on P.", "energy_eV": {"HSE06": 453.236}, "of_which_Kumagai_Oba_correction_eV": 0, "nearest_atoms": ["P 0.00 0.50 0.55", "O 0.00 1.73 -0.46", "O -1.18 0.79 1.62", "O 1.18 0.79 1.62", "Zr 0.00 -2.62 -1.01", "Zr 0.00 0.73 -2.53", "O 0.00 -1.41 -2.83", "O 1.21 -2.56 0.92", "O -1.22 -2.56 0.93", "O 2.10 0.70 -2.06", "O -2.10 0.70 -2.06"], "next_state_found": {"method": "HSE06", "higher_by_eV": {"HSE06": 0.21}, "net_spin_μB": 1, "structure": "One P lies on a 4-fold site of Si, with 3 O at 1.59 to 1.60 Å. A 3-fold site of O is empty, 1.42 Å from the P. Its largest moments, in μB, are 0.69 on Zr."}}, {"method": "HSE06", "charge": -1, "stable_for_fermi_levels_eV": [5.63, 5.65], "net_spin_μB": 0, "structure": "One P lies on a 4-fold site of Si, with 3 O at 1.59 to 1.62 Å. A 3-fold site of O is empty, 1.40 Å from the P.", "energy_eV": {"HSE06": 458.869}, "of_which_Kumagai_Oba_correction_eV": 0.172, "nearest_atoms": ["P 0.00 -0.47 0.52", "Zr 0.00 1.92 -0.81", "O 0.00 -1.74 -0.43", "O -1.18 -0.74 1.59", "O 1.18 -0.74 1.60", "Zr 0.00 -0.71 -2.49", "O 0.00 1.35 -2.93", "O 2.11 -0.74 -2.04", "O -1.25 2.51 1.04", "O 1.25 2.51 1.04", "O -2.11 -0.74 -2.04", "O -2.07 2.44 -1.34", "O 2.07 2.44 -1.34"], "next_state_found": {"method": "HSE06", "higher_by_eV": {"HSE06": 0.05}, "net_spin_μB": 2, "structure": "One P lies 0.34 Å from a 4-fold site of Si, with 3 O at 1.60 to 1.63 Å. A 3-fold site of O is empty, 1.34 Å from the P. Its largest moments, in μB, are 0.87 on Zr, 0.36 on Zr and 0.23 on P."}}, {"method": "HSE06", "charge": -2, "stable_for_fermi_levels_eV": null, "net_spin_μB": 1, "structure": "One P lies 0.41 Å from a 4-fold site of Si, with 3 O at 1.64 to 1.70 Å and 1 Zr at 2.51 Å. A 3-fold site of O is empty, 1.26 Å from the P. Its largest moments, in μB, are 0.39 on Zr and 0.26 on P.", "energy_eV": {"HSE06": 464.524}, "of_which_Kumagai_Oba_correction_eV": 0.56}, {"method": "HSE06", "charge": -3, "stable_for_fermi_levels_eV": [5.65, 6.45], "net_spin_μB": 0, "structure": "One P lies 0.79 Å from a 3-fold site of O, with 1 O at 1.67 Å and 1 Zr at 2.40 Å. A 4-fold site of Si is empty, 1.18 Å from the P.", "energy_eV": {"HSE06": 470.178}, "of_which_Kumagai_Oba_correction_eV": 1.178, "nearest_atoms": ["P 0.51 -0.20 0.21", "O -0.22 -0.99 -1.07", "O -0.54 1.52 -1.46", "O -1.90 0.18 1.00", "Zr 2.68 0.17 1.16", "Zr -0.62 0.17 2.56", "Zr -0.49 0.32 -3.03", "O 3.10 -1.08 -0.75"], "next_state_found": {"method": "HSE06", "higher_by_eV": {"HSE06": 0.05}, "net_spin_μB": 0, "structure": "One P lies about midway between a 4-fold site of Si and a 3-fold site of O, both empty, with 2 O at 1.70 to 1.74 Å and 1 Zr at 2.34 Å."}}], "search": {"charges_tried": [-5, -4, -3, -2, -1, 0, 1, 2, 3], "r2SCAN_relaxations_in_the_small_cell": 445, "r2SCAN_relaxations_in_the_main_cell": 51, "HSE06_relaxations": 24}, "host_crystal": {"lattice": "relaxed in r²SCAN", "primitive_cell_Å": ["3.3118 3.3118 2.9941", "-3.3118 -3.3118 2.9941", "3.3118 -3.3118 -2.9941"], "atoms_Å": ["Zr 0.0000 -1.6559 0.7485", "Zr 3.3118 -1.6559 2.2456", "Si 3.3118 -1.6559 -0.7485", "Si 0.0000 -1.6559 3.7426", "O 3.3118 -2.8747 -1.8211", "O 0.0000 -0.4371 4.8152", "O 1.2188 -1.6559 2.6700", "O 2.0930 -1.6559 0.3241", "O 0.0000 -3.7489 1.1729", "O 3.3118 0.4371 1.8211", "O -1.2188 -1.6559 2.6700", "O 4.5306 -1.6559 0.3241"], "static_permittivity_in_r2SCAN_xx_yy_zz": [12.6, 12.6, 11.9], "supercells": {"small": {"atoms": 96, "nearest_image_Å": 11.1}, "main": {"atoms": 180, "nearest_image_Å": 13.8, "matrix": [[-3, -2, -2], [2, 0, -1], [0, -1, 2]], "k_point": [0.23, -0.23, -0.25]}, "large": {"atoms": 360, "nearest_image_Å": 16}}}, "notes_on_the_results": {"notes_with_values_in_HSE06_unless_they_name_another_method": ["P_Si–v_O(-1) has another spin within 0.1 eV, so its spin is undecided.", "P_Si(-3) has more electrons than such parts usually hold, near the conduction band, so some may be the host's own.", "v_O(-2) has another spin within 0.1 eV, so its spin is undecided.", "As the cell gives it, v_O would also take the charge -3 within 0.3 eV of the conduction band. That isn't counted, as those electrons may be the host's own, and so may those of any level as near to that band.", "In HSE06 the host traps an electron by itself, 0.09 eV from the band's edge, so a further one that a defect holds no more than 0.05 eV deeper isn't counted."]}, "run_times": ["search of many r²SCAN relaxations, four at a time, in the small cell, 14 runs (95 to 96 atoms): 924 to 2,469 s each on 16 vCPUs (AMD EPYC).", "r²SCAN relaxation, in the main cell, 56 runs: 53 to 448 s each on 8 vCPUs (AMD EPYC, Intel Xeon).", "HSE06 band edges, in the primitive cell (12 atoms): 13 s on 32 vCPUs (AMD EPYC).", "r²SCAN band edges, in the primitive cell, 2 runs (12 atoms): 6 to 14 s each on 32 vCPUs (AMD EPYC).", "HSE06 relaxation, in the main cell, 25 runs: 6 to 31 s each on one H100.", "r²SCAN relaxation, in the large cell, 7 runs: 5 to 12 s each on one H100.", "PBE0 relaxation, in the main cell, 7 runs: 6 to 14 s each on one H100.", "PBE0 band edges, in the primitive cell (12 atoms): 22 s on 32 vCPUs (AMD EPYC)."]}